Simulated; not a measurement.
{"series": "Core levels after adsorption of the compounds MH3 on bare NiSi(010), in the setting Pnma, whose b is the shortest axis", "what_changes": "the central atom M", "about": "These values are gathered from the members' own records, and the series may have further members that aren't given here. A pair of members is compared in the methods that have both. The methods disagree on it if two put it in opposite orders, each by more than any stated margin, and it's otherwise too close to tell if one is within that margin. Signs are counted likewise. A percentage is null where the mean size is within the margin. Agreement between methods doesn't show that they're right.", "quantities": [{"quantity": "shift of the named atom's line from the free molecule's, in eV", "methods_and_checks": ["Plane-wave PAW DFT in VASP 6.6.1, as the difference of total energies with and without a core hole, corrected on a surface for the hole's periodic images. Each functional takes the same structure, which r²SCAN+rVV10 in our DFT code relaxed, mostly from a learned potential's proposal. Each element's binding energies are tied to one measured line, so the functionals' agreement on their size shows little, and it's their changes between members that test them. The runs have a frozen core, and on our test molecules r²SCAN's 2p shifts of Al, Si, P and S were on average 6 to 7% larger than all-electron PySCF's, by up to 0.6 eV, and some metals' were off by as large a share or more. A small shift whose initial- and final-state parts nearly cancel can be off by a larger one. A member with unlike atoms of an element gives the sort that its note names. Unless the quantity names an element, that atom can be of another element from one member to the next, as the one that binds comes first. Outside metals each face has its own zero, its vacuum level, so a change of binding energy between faces includes that of their potentials, and spectra wouldn't show it as it stands. Members can differ in their site and coverage, and their own records have the known errors."], "members": [{"member": "BH3", "note": "1s of B in BH3, bonded to 3 H, and to Si and 2 Ni of the surface; counted from free BH3's B bonded to 3 H; its sort is unchecked against measurements", "r²SCAN": -4.46, "RPBE": -4.65, "PBEsol": -4.52}, {"member": "PH3", "note": "2p3/2 of P in PH3, bonded to 3 H, and to Ni of the surface; counted from free PH3's P bonded to 3 H; its sort is unchecked against measurements", "r²SCAN": -1.46, "RPBE": -1.67, "PBEsol": -1.52}, {"member": "AsH3", "note": "3d5/2 of As in AsH3, bonded to 3 H, and to Ni of the surface; counted from free AsH3's As bonded to 3 H; its sort is unchecked against measurements", "r²SCAN": -1.57, "RPBE": -1.75, "PBEsol": -1.61}], "agreement": {"margin": 0.1, "all methods": {"on_each_member's_sign": {"agree": 3, "disagree": 0}, "on_each_pair's_order": {"agree": 2, "disagree": 0, "too_close_to_tell": 1}}, "RPBE against r²SCAN": {"on_each_member's_sign": {"agree": 3, "disagree": 0}, "on_each_pair's_order": {"agree": 2, "disagree": 0, "too_close_to_tell": 1}, "mean_difference": -0.193, "mean_absolute_difference_as_percent_of_the_mean_size": 7.7, "mean_absolute_difference_in_changes_between_members_as_percent_of_their_mean_size": 1.0}, "PBEsol against r²SCAN": {"on_each_member's_sign": {"agree": 3, "disagree": 0}, "on_each_pair's_order": {"agree": 2, "disagree": 0, "too_close_to_tell": 1}, "mean_difference": -0.0533, "mean_absolute_difference_as_percent_of_the_mean_size": 2.1, "mean_absolute_difference_in_changes_between_members_as_percent_of_their_mean_size": 0.7}}}, {"quantity": "shift from the substrate's own line, of a surface atom that the species has changed, in eV", "methods_and_checks": ["Plane-wave PAW DFT in VASP 6.6.1, as the difference of total energies with and without a core hole, corrected on a surface for the hole's periodic images. Each functional takes the same structure, which r²SCAN+rVV10 in our DFT code relaxed, mostly from a learned potential's proposal. Each element's binding energies are tied to one measured line, so the functionals' agreement on their size shows little, and it's their changes between members that test them. The runs have a frozen core, and on our test molecules r²SCAN's 2p shifts of Al, Si, P and S were on average 6 to 7% larger than all-electron PySCF's, by up to 0.6 eV, and some metals' were off by as large a share or more. A small shift whose initial- and final-state parts nearly cancel can be off by a larger one. A member with unlike atoms of an element gives the sort that its note names. Unless the quantity names an element, that atom can be of another element from one member to the next, as the one that binds comes first. Outside metals each face has its own zero, its vacuum level, so a change of binding energy between faces includes that of their potentials, and spectra wouldn't show it as it stands. Members can differ in their site and coverage, and their own records have the known errors."], "members": [{"member": "BH3", "note": "2p3/2 of surface Ni bonded to H and 4 Si, and to B of the species; its sort is unchecked against measurements", "r²SCAN": -0.64, "RPBE": -0.62, "PBEsol": -0.61}, {"member": "PH3", "note": "2p3/2 of surface Ni bonded to 4 Si, and to P of the species; its sort is unchecked against measurements", "r²SCAN": -0.39, "RPBE": -0.38, "PBEsol": -0.38}, {"member": "AsH3", "note": "2p3/2 of surface Ni bonded to 4 Si, and to As of the species; its sort is unchecked against measurements", "r²SCAN": -0.55, "RPBE": -0.53, "PBEsol": -0.53}], "agreement": {"margin": 0.1, "all methods": {"on_each_member's_sign": {"agree": 3, "disagree": 0}, "on_each_pair's_order": {"agree": 2, "disagree": 0, "too_close_to_tell": 1}}, "RPBE against r²SCAN": {"on_each_member's_sign": {"agree": 3, "disagree": 0}, "on_each_pair's_order": {"agree": 2, "disagree": 0, "too_close_to_tell": 1}, "mean_difference": 0.0167, "mean_absolute_difference_as_percent_of_the_mean_size": 3.2, "mean_absolute_difference_in_changes_between_members_as_percent_of_their_mean_size": 4.0}, "PBEsol against r²SCAN": {"on_each_member's_sign": {"agree": 3, "disagree": 0}, "on_each_pair's_order": {"agree": 2, "disagree": 0, "too_close_to_tell": 1}, "mean_difference": 0.02, "mean_absolute_difference_as_percent_of_the_mean_size": 3.8, "mean_absolute_difference_in_changes_between_members_as_percent_of_their_mean_size": 8.0}}}]}